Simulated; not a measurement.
{"formula": "Ba2LuTaO6", "space_group": "Fm-3m", "property": "Bader charges", "method": {"name": "r²SCAN, with Bader's analysis of the density", "program": "our DFT code", "known_error": "In our tests on over 100 crystals, our DFT code's and VASP's mean charges of an element differed by 0.01 e in the median, and by about 0.3 e at most, in perchlorates, where our DFT code's match a calculation with all the electrons."}, "notes": ["A Bader charge is not an oxidation state: in a salt it's usually smaller, and in an alloy it also counts how the atoms share the space.", "Our own script averages the atoms' charges, and gives any maximum of the density on a bond between two like atoms of a non-metal or metalloid to those atoms.", "The values leave out spin–orbit coupling.", "The remaining notes are on the crystal's structure and ground state.", "In a wide-gap oxide of Ti, V, Nb, Ta, Mo or W, the gap in r²SCAN is typically 0 to 15% below the measured edge of absorption, by our tests.", "With spin–orbit coupling a gap in r²SCAN is usually too narrow, so it needn't be nearer the real one than the gap without."], "values": {"mean_charges_e": {"Ba": 1.58, "Lu": 2.18, "Ta": 3.0, "O": -1.39}, "mean_basin_volumes_Å3": {"Ba": 22.5, "Lu": 11.3, "Ta": 8.8, "O": 13.7}}, "structure": {"cell": {"a": 8.385}, "sites": [["Ba", "8c", 0.25, 0.25, 0.25], ["Lu", "4a", 0, 0, 0], ["Ta", "4b", 0.5, 0.5, 0.5], ["O", "24e", 0.2621, 0, 0]], "relaxed_in": "r²SCAN", "starting_structure": "a calculated one from the Materials Project"}, "ground_state": {"method": "r²SCAN", "program": "our DFT code", "energy_above_hull_meV_per_atom": 0, "magnetic_order": "none"}, "run_times": {"this_property": ["Our DFT code, r²SCAN single point with Bader charges (10 atoms, 7×7×7 k-mesh): 11 s on 4 vCPUs (AMD EPYC)."]}}